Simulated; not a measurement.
{"formula": "Bi12GeO20", "space_group": "I23", "property": "the band gap in LAK, TASK, mTASK or HLE17, semilocal stand-ins for a hybrid", "method": {"name": "a meta-GGA made for gaps, starting from the crystal as relaxed in r²SCAN", "program": "VASP 6.6.1", "settings": {"functional": "TASK"}, "run_in": "TASK", "in_general": "Each meta-GGA is self-consistent on the ground state's structure and magnetic order, without spin–orbit coupling. Against measured gaps, our mean signed errors for s–p semiconductors and for insulators over 4.5 eV were: TASK +0.1 and −0.5 eV, mTASK +0.4 and +0.5, LAK −0.2 and −2.4, HLE17 −0.3 and −1.7, and r²SCAN −0.6 and −2.5. All were low for oxides with empty d shells, and TASK averaged −0.7 in oxides and fluorides. VASP gives the levels, and our own scripts find the band edges. Any check in GPAW calls Libxc through a wrapper of our own for LAK and HLE17, and makes some of its PAW files afresh.", "caveats": ["With Tl, Pb or Bi, TASK's gaps lay 0.9 eV over the measured ones on average in our 15 tests, partly for want of spin–orbit coupling."]}, "notes": ["With Tl, Pb or Bi, TASK's gaps lay 0.9 eV over the measured ones on average in our 15 tests, partly for want of spin–orbit coupling."], "structure": {"cell": {"a": 10.191}, "sites": [["Bi", "24f", 0.0165, 0.1762, 0.6813], ["Ge", "2a", 0, 0, 0], ["O", "8c", 0.1003, 0.1003, 0.1003], ["O", "8c", 0.3049, 0.3049, 0.3049], ["O", "24f", 0.0127, 0.3663, 0.2515]], "relaxed_in": "r²SCAN", "starting_structure": "a measured one from the Crystallography Open Database"}, "values": {"band_gap_in_TASK_in_eV": 3.85, "excess_of_the_least_direct_gap_over_the_band_gap_in_TASK_in_eV": 0.33}, "notes_on_the_results": {"notes": ["Band gap in TASK, by VASP, on the structure that r²SCAN gave: 3.85 eV, indirect, from Γ to H. The least direct gap is 4.17 eV, at a point near k = (0.56, 0, 0). Here k is in the reciprocal axes of the conventional cell.", "Band gap in r²SCAN itself, by our DFT code in the ground state: 2.94 eV, indirect, from Γ to H."]}, "run_times": {"this_calculation": ["VASP, TASK ground state and band-edge search (33 atoms, 3×3×3 k-mesh): 33 min on 16 vCPUs (AMD EPYC)."]}}